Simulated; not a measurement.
{"formula": "Na2MnCrSe4", "space_group": "P2/m", "property": "band gap", "method": {"name": "HSE06, without phonons or spin–orbit coupling", "program": "dft", "known_error": "In our tests HSE06 and r²SCAN disagreed on which magnets are half-metals, as on Co₂MnSi and Co₂FeSi, and we have no test of one spin's gap against measurement."}, "notes": ["HSE06 exaggerates a metal's splitting of the spins, and can make a half-metal of one that really has no such gap, or no moments.", "The calculation keeps the crystal's symmetry, so it could miss a gap that needs orbitals or charges to order, or atoms to pair.", "The remaining notes are on the crystal's structure and ground state.", "Without a U, r²SCAN can turn an insulating sulfide or selenide with moments into a metal, as r²SCAN did GaV₄S₈ in our tests, though most such metals had no gap in HSE06 either.", "r²SCAN can give a metal moments that are too large, or that the real one lacks, and can choose the wrong order."], "values": {"band_gap_eV": 0.0, "gap_of_one_spin_eV": 2.72}, "structure": {"cell": {"a": 6.537, "b": 3.779, "c": 7.158, "beta": 107.68}, "sites": [["Na", "1a", 0, 0, 0], ["Na", "1e", 0.5, 0.5, 0], ["Mn", "1f", 0, 0.5, 0.5], ["Cr", "1g", 0.5, 0, 0.5], ["Se", "2m", 0.2414, 0, 0.7063], ["Se", "2n", 0.2704, 0.5, 0.2972]], "relaxed_in": "r²SCAN", "starting_structure": "a calculated one from the Alexandria database"}, "ground_state": {"method": "r²SCAN", "program": "dft", "energy_above_hull_meV_per_atom": 3, "band_gap_eV": 0.0, "magnetic_order": "ferromagnetic"}, "notes_on_the_results": {"notes": ["It is a half-metal in HSE06: the minority spin has a gap of 2.72 eV, with the Fermi level about 0.6 eV above the gap's lower edge.", "In r²SCAN it is a half-metal too."]}, "run_times": {"this_property": ["HSE06 single point with band energies, 2 runs (8 atoms, 96 k-points, bands at 13 k-points, spin-polarised): 42 to 54 s each on 16 vCPUs.", "PBEsol+U single point, 6 runs (8 atoms, 16 k-points, spin-polarised): 8 to 12 s each on 4 vCPUs (Intel Xeon), summing to 56 s.", "PBEsol+U search for the lowest filling of the orbitals (8 atoms, 16 k-points, spin-polarised, light settings): 10 s on 4 vCPUs (Intel Xeon).", "Together these used 30 vCPU-minutes."]}}